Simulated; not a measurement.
{"formula": "MnB2", "space_group": "P6/mmm", "property": "sound speeds, the Debye temperature, and rough estimates of the thermal conductivity", "method": {"name": "Christoffel's equation for sound, starting from the crystal as relaxed in LDA", "program": "dft", "run_in": "LDA", "by_quantity": ["Debye temperature, longitudinal speed of sound, transverse speed of sound: LDA, from the elastic constants"], "in_general": "The elastic constants, from strained cells in the ground state's own method, give the speeds and the Debye temperature. Cahill's model gives the conductivity of a glass, and Slack's formula a rough one for the crystal, with no scattering calculated and the anharmonicity guessed from Poisson's ratio. In our test on 51 measured crystals, with r²SCAN's elastic constants, Slack's was typically off by a factor of 2.6, either way. The ground state's own program gives the stresses. Our own scripts fit the elastic constants to them, and apply the published formulas."}, "structure": {"cell": {"a": 2.959, "c": 2.839}, "sites": [["Mn", "1a", 0, 0, 0], ["B", "2d", "1/3", "2/3", 0.5]], "relaxed_in": "LDA", "starting_structure": "a measured one from the Crystallography Open Database"}, "values": {"longitudinal_sound_speed_of_a_polycrystal_in_km/s": 9.5, "shear_sound_speed_of_a_polycrystal_in_km/s": 5.6, "Debye_mean_of_the_sound_speeds_in_km/s": 6.15, "highest_sound_speed_in_any_direction_in_km/s": 10.4, "lowest_sound_speed_in_any_direction_in_km/s": 5.11, "acoustic_impedance_of_a_polycrystal_in_MRayl": 56.1, "Debye_temperature_from_the_elastic_constants_in_K": 950, "least_lattice_thermal_conductivity_at_300_K_by_Cahill's_model_in_W/(m_K)": 1.88, "lattice_thermal_conductivity_at_300_K_by_Slack's_formula_in_W/(m_K)": null}, "notes_on_the_results": {"notes": ["Sound, from the elastic constants by the DFT code's LDA: in a polycrystal 9.50 km/s lengthwise and 5.60 in shear, from a bulk modulus of 286 GPa, a shear modulus of 185 GPa and a density of 5.91 g/cm³. Its acoustic impedance is 56.1 MRayl.", "The three waves' speeds in km/s are 10.40, 6.38 and 5.30 along a; 7.94, 5.30 and 5.30 along c. Over all directions they range from 5.11 to 10.40.", "Debye temperature: 950 K, from a mean speed of 6.15 km/s, which is over the single crystal's directions and weights the slowest waves most.", "Cahill's model gives 1.88 W/(m K) at 300 K for the conductivity that its lattice would have as a glass, which is roughly the least that it could have.", "In LDA it is a metal, whose electrons carry and scatter heat, so Slack's estimate is left out."]}, "run_times": {"this_calculation": ["LDA relaxation in a fixed cell for the elastic constants, 5 runs (6 atoms, 6,348 k-points, spin-polarised): from 5 s (1 step) to 79 s (3 steps) on 16 vCPUs (AMD EPYC), summing to 2.9 min."]}}